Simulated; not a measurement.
{"property": "hyperfine couplings of a paramagnetic defect, as ESR and ENDOR would see them", "host": "4H-SiC", "formula": "SiC", "defect": "N on a site of C next to a vacancy of C", "symbol": "N_C–v_C", "charge": 0, "spin_S": "1/2", "lies_on": "the hexagonal site of C and the quasi-cubic site of C", "method": "Every coupling is calculated by DFT, and not measured, in the plane-wave PAW program VASP 6.6.1 (a patched build), with the tensors as in Szász, Hornos, Marsman and Gali (Phys. Rev. B 88, 075202). Each is under its method's name: the screened hybrid HSE06; DD-PBE0, an unscreened hybrid with a share of 1/ε∞ = 0.151 of exact exchange (with ε∞ from r²SCAN in our DFT code); the meta-GGA r²SCAN; or the GGA PBEsol. With less exact exchange a trapped carrier tends to spread further. The cell has 160 sites, on r²SCAN's lattice from our DFT code, with the Γ point alone, a cutoff of 400 eV and the PAW files C, N and Si_GW. The starting structure and the spin came from an earlier search over sites, shapes and spins, in r²SCAN and HSE06 in our DFT code. HSE06 relaxed it at that spin, aiming at forces under 0.05 eV/Å. Each method was then made self-consistent at that one structure and spin, from HSE06's orbitals. To show the one k-point's error, which is probably smaller in the hybrids, PBEsol was also run on a 2×2×2 Monkhorst–Pack mesh. The contact term includes VASP's perturbative term for the core's polarisation at C and N, which VASP finds with a GGA's potential in every method. It leaves out the frozen core's polarisation at Si. The calculation is scalar-relativistic, with no spin–orbit coupling, and so has no g shift and no orbital term. It has no vibrations either. Nuclear spins, moments and abundances are from EasySpin's table, after Stone (IAEA INDC(NDS)-0658 and 0650).", "lab_check": "For nuclei other than transition-metal guests' own, the method passed its check against 73 measured couplings of 45 centres: HSE06's median error in a coupling's size was 7%, with 65 within 30%. DD-PBE0's was 7%, r²SCAN's 10% and PBEsol's 19%. HSE06's median error in 16 measured quadrupole couplings' sizes was 8%, and 58 of 71 centres had the point group of their source's model. Signs weren't checked, and many of the measured values were read from abstracts or from others' tables. Another 8 measured centres have no finished calculation.", "known_error": "In tests in HSE06 on a few centres, the largest coupling of the atom with the most spin changed by up to 7% in a cell twice as large (5 centres, in SiC, AlN, Si₃N₄ and HfO₂), by up to 3% with a higher cutoff and finer grids (9 centres), and by under 1% when relaxed further (10). In the first two of those tests, weaker couplings changed by up to 11% and 6%. All of those were at the Γ point. For five more centres in smaller cells of InGaZnO₄, In₂O₃ and ZnO, three of them at a mean-value point, the higher cutoff and finer grids changed none by over 4%. In narrower gaps the spin reaches further, and the errors are larger: for Se⁺ in Si, in PBEsol, 512 sites on a mesh changed the nearest Si's coupling by about 20%, and a weaker one by over a factor of two. Each PAW file was tested on a few small radicals or free ions, against all-electron X2C in PySCF in the same functional, with the coupling's operator by our own code. Each isotope below has VASP's error in a for the worst test with s-like spin, and for the worst with pure p or d spin, whose a comes from polarisation alone, where there was such a test. Those errors are percentages of the all-electron HSE06 value, and a positive one lies on the side away from zero. With p or d spin, much of r²SCAN's and PBEsol's difference from HSE06 in a is this error in the core's treatment, so b and the atoms' spins compare the functionals more fairly. The field gradients weren't tested in that way. Quadrupole couplings of B, Zn, Ga, Ge and In may be somewhat off. Searching 61 defects again, with three times the random moves, found a lower state at 7 of their 183 stable charges (4%).", "definitions": "Couplings are for H = S·A·I, with the state's whole spin S, and include the sign of the isotope's magnetic moment. The isotropic part a is the contact term. The axial part b is half of the dipolar principal value of largest size, so an axial tensor has a + 2b along its axis and a − b across it. At g = 2, 28.0 MHz splits a line by 1 mT. Vzz is the electric field gradient's principal value of largest size, and η is |Vxx − Vyy|/|Vzz|. In the methods other than HSE06, b and Vzz are from the principal values whose axes lie nearest to HSE06's. An atom's spin is the net spin, in electrons, of all the space that is nearer to it than to any other atom, so a vacancy's is shared among its neighbours. The parts by angular momentum are those within its PAW sphere, which misses much of a diffuse orbital and can take in some of a neighbour's. Places are in Å from the defect's middle. They and the axes are in the Cartesian frame of the primitive cell below. A small v is a vacancy.", "structure_in_HSE06": {"in_words": "One N lies on a 4-fold site of C, with 3 Si at 1.79 to 1.80 Å. A 4-fold site of C is empty, 3.25 Å from the N. Of the host's other atoms, these have drawn together: Si–Si from 3.08 to 2.37 Å.", "atoms_as_element_x_y_z_spin": ["N -0.76 -0.44 1.37 -0.01", "Si -0.31 -0.17 -1.23 0.11", "Si 0.74 0.43 1.83 0.00", "Si -0.77 -2.18 1.80 0.00", "Si -2.28 0.43 1.80 0.00", "Si 0.67 2.20 -0.66 0.23", "Si 2.24 -0.52 -0.66 0.23", "Si 0.62 0.36 -3.34 0.02"]}, "spin_on_all_atoms_by_element": {"HSE06": {"C": 0.35, "N": -0.01, "Si": 0.65}, "DD-PBE0": {"C": 0.36, "N": 0.0, "Si": 0.65}, "r²SCAN": {"C": 0.36, "N": -0.01, "Si": 0.65}, "PBEsol": {"C": 0.37, "N": 0.0, "Si": 0.63}, "PBEsol on the mesh": {"C": 0.36, "N": 0.0, "Si": 0.65}}, "isotopes": {"¹⁴N": {"I": "1", "γ/2π_MHz/T": 3.078, "Q_barn": 0.02044, "natural_abundance_percent": 99.632, "tests_on_radicals": {"with s-like spin": {"all_electron_a_in_HSE06_MHz": 127, "VASP's_error_percent": {"HSE06": 2, "r²SCAN": 13, "PBEsol": 5}}, "with pure p spin": {"all_electron_a_in_HSE06_MHz": 26.2, "VASP's_error_percent": {"HSE06": 6, "r²SCAN": 67, "PBEsol": 22}}, "VASP's_error_in_b_in_HSE06_percent": 3}}, "²⁹Si": {"I": "1/2", "γ/2π_MHz/T": -8.465, "natural_abundance_percent": 4.6832, "tests_on_radicals": {"with s-like spin": {"all_electron_a_in_HSE06_MHz": -416, "VASP's_error_percent": {"HSE06": 1, "r²SCAN": -5, "PBEsol": 2}}, "with pure p spin": {"all_electron_a_in_HSE06_MHz": -145, "VASP's_error_percent": {"HSE06": 3, "r²SCAN": -15, "PBEsol": 8}}, "VASP's_error_in_b_in_HSE06_percent": -1}}, "¹³C": {"I": "1/2", "γ/2π_MHz/T": 10.708, "natural_abundance_percent": 1.07, "tests_on_radicals": {"with s-like spin": {"all_electron_a_in_HSE06_MHz": 288, "VASP's_error_percent": {"HSE06": 1, "r²SCAN": 9, "PBEsol": 5}}, "with pure p spin": {"all_electron_a_in_HSE06_MHz": 83.2, "VASP's_error_percent": {"HSE06": 5, "r²SCAN": 40, "PBEsol": 19}}, "VASP's_error_in_b_in_HSE06_percent": 3}}}, "about_the_shells": "No symmetry was imposed on the runs. The approximate point group has those of the crystal's operations that keep the nearby atoms within 0.07 Å (0.2 Å in a flexible network, if its bonds match), and the main spins and their couplings within 15%, in HSE06 or on a mesh if one was run. Spins and tensors are averaged over it, since the supercell and its k-point often have less symmetry than the defect. Where they split like nuclei by more than that, the group found is too low. A shell is the nuclei of one element that lie about as far from the defect's middle and whose principal values match within about 5% of the largest, by symmetry or by chance. Its values are their mean, and its place, neighbours and axis are those of one of them. Only the defect's own atoms, those with the most spin and the most strongly coupled are given, and none that lies nearly as close to the defect's image in the next cell. The values are for one frozen structure, whose spin can be gathered on fewer atoms than ESR finds. A real centre that hops or tunnels between like distortions shows their average, and one on another of the host's sites may differ.", "approximate_point_group": "Cs", "shells": [{"nucleus": "¹⁴N", "count": 1, "role": "the defect's own", "place_Å": "-0.76 -0.44 1.37", "from_the_nearest_atom_with_the_most_spin_Å": 3.62, "neighbours": "3 Si at 1.79 to 1.80 Å", "spin_on_each_atom": {"HSE06": -0.005, "DD-PBE0": -0.004, "r²SCAN": -0.005, "PBEsol": -0.002, "PBEsol on the mesh": -0.003}, "spin_in_its_sphere_in_HSE06": {"s": -0.001, "p": -0.004}, "isotropic_a_MHz": {"HSE06": -2.42, "DD-PBE0": -1.98, "r²SCAN": -2.51, "PBEsol": -1.29, "PBEsol on the mesh": -1.23}, "core's_part_of_a_in_HSE06_MHz": 0.25, "axial_b_MHz": {"HSE06": -0.2, "DD-PBE0": -0.16, "r²SCAN": -0.18, "PBEsol": -0.09, "PBEsol on the mesh": -0.1}, "principal_values_in_HSE06_MHz": [-2.83, -2.22, -2.21], "axis_of_b_in_HSE06": "-0.11 -0.06 0.99", "quadrupole_coupling_eQVzz/h_MHz": {"HSE06": -1.88, "DD-PBE0": -1.84, "r²SCAN": -1.82, "PBEsol": -1.68, "PBEsol on the mesh": -1.77}, "η_in_HSE06": 0.08}, {"nucleus": "²⁹Si", "count": 2, "role": "the one with the most spin in HSE06", "place_Å": "0.67 2.20 -0.66", "neighbours": "3 C at 1.88 to 1.92 Å and 1 Si at 2.63 Å", "spin_on_each_atom": {"HSE06": 0.227, "DD-PBE0": 0.219, "r²SCAN": 0.225, "PBEsol": 0.2, "PBEsol on the mesh": 0.202}, "spin_in_its_sphere_in_HSE06": {"s": 0.025, "p": 0.088, "d": 0.006}, "isotropic_a_MHz": {"HSE06": -219, "DD-PBE0": -208, "r²SCAN": -235, "PBEsol": -191, "PBEsol on the mesh": -205}, "axial_b_MHz": {"HSE06": -30.1, "DD-PBE0": -29.0, "r²SCAN": -29.4, "PBEsol": -26.2, "PBEsol on the mesh": -25.7}, "principal_values_in_HSE06_MHz": [-279, -190, -188], "axis_of_b_in_HSE06": "0.08 0.95 0.32"}, {"nucleus": "²⁹Si", "count": 1, "place_Å": "-0.31 -0.17 -1.23", "from_the_nearest_atom_with_the_most_spin_Å": 2.63, "neighbours": "2 C at 2.01 Å and 3 Si at 2.37 to 2.63 Å", "spin_on_each_atom": {"HSE06": 0.11, "DD-PBE0": 0.114, "r²SCAN": 0.109, "PBEsol": 0.119, "PBEsol on the mesh": 0.116}, "spin_in_its_sphere_in_HSE06": {"s": -0.009, "p": 0.004, "d": 0.029}, "isotropic_a_MHz": {"HSE06": 86.9, "DD-PBE0": 71.3, "r²SCAN": 78.2, "PBEsol": 34.7, "PBEsol on the mesh": 34.2}, "axial_b_MHz": {"HSE06": -8.35, "DD-PBE0": -8.05, "r²SCAN": -8.9, "PBEsol": -7.25, "PBEsol on the mesh": -6.75}, "principal_values_in_HSE06_MHz": [99.8, 90.6, 70.2], "axis_of_b_in_HSE06": "-0.50 0.87 0.00"}, {"nucleus": "¹³C", "count": 2, "place_Å": "-0.69 -2.14 -1.40", "from_the_nearest_atom_with_the_most_spin_Å": 3.43, "neighbours": "4 Si at 1.87 to 2.01 Å", "spin_on_each_atom": {"HSE06": 0.047, "DD-PBE0": 0.047, "r²SCAN": 0.048, "PBEsol": 0.046, "PBEsol on the mesh": 0.048}, "spin_in_its_sphere_in_HSE06": {"s": 0.005, "p": 0.025}, "isotropic_a_MHz": {"HSE06": 35.7, "DD-PBE0": 34.3, "r²SCAN": 38.7, "PBEsol": 31.8, "PBEsol on the mesh": 33.7}, "core's_part_of_a_in_HSE06_MHz": -4.38, "axial_b_MHz": {"HSE06": 4.49, "DD-PBE0": 4.48, "r²SCAN": 4.6, "PBEsol": 4.38, "PBEsol on the mesh": 4.51}, "principal_values_in_HSE06_MHz": [44.7, 31.4, 31.1], "axis_of_b_in_HSE06": "0.04 0.95 0.30"}, {"nucleus": "¹³C", "count": 2, "place_Å": "-0.80 3.13 -1.38", "from_the_nearest_atom_with_the_most_spin_Å": 1.88, "neighbours": "4 Si at 1.87 to 1.90 Å", "spin_on_each_atom": {"HSE06": 0.068, "DD-PBE0": 0.067, "r²SCAN": 0.069, "PBEsol": 0.068, "PBEsol on the mesh": 0.057}, "spin_in_its_sphere_in_HSE06": {"s": 0.004, "p": 0.037}, "isotropic_a_MHz": {"PBEsol": 17.2, "PBEsol on the mesh": 24.9}, "core's_part_of_a_in_HSE06_MHz": -7.66, "axial_b_MHz": {"HSE06": 7.26, "DD-PBE0": 7.3, "r²SCAN": 7.59, "PBEsol": 7.22, "PBEsol on the mesh": 5.49}, "principal_values_in_HSE06_MHz": [37.5, 15.9, 15.7], "axis_of_b_in_HSE06": "-0.53 0.85 -0.05"}, {"nucleus": "²⁹Si", "count": 2, "place_Å": "5.35 -0.45 -0.73", "from_the_nearest_atom_with_the_most_spin_Å": 3.11, "neighbours": "4 C at 1.88 to 1.91 Å", "spin_on_each_atom": {"HSE06": 0.006, "DD-PBE0": 0.006, "r²SCAN": 0.006, "PBEsol": 0.007, "PBEsol on the mesh": 0.007}, "spin_in_its_sphere_in_HSE06": {"s": 0.001, "p": 0.002, "d": 0.001}, "isotropic_a_MHz": {"HSE06": -10.1, "DD-PBE0": -10.3, "r²SCAN": -10.7, "PBEsol": -10.9, "PBEsol on the mesh": -10.9}, "axial_b_MHz": {"HSE06": -0.93, "DD-PBE0": -0.93, "r²SCAN": -0.93, "PBEsol": -0.93, "PBEsol on the mesh": -0.92}, "principal_values_in_HSE06_MHz": [-12.0, -9.25, -9.18], "axis_of_b_in_HSE06": "-0.61 0.68 -0.41"}, {"nucleus": "¹³C", "count": 2, "place_Å": "0.74 2.21 1.22", "from_the_nearest_atom_with_the_most_spin_Å": 1.88, "neighbours": "4 Si at 1.87 to 1.89 Å", "spin_on_each_atom": {"HSE06": 0.018, "DD-PBE0": 0.018, "r²SCAN": 0.017, "PBEsol": 0.018, "PBEsol on the mesh": 0.019}, "spin_in_its_sphere_in_HSE06": {"s": 0.001, "p": 0.008}, "isotropic_a_MHz": {"HSE06": 6.83, "DD-PBE0": 6.44, "r²SCAN": 7.85, "PBEsol": 5.64, "PBEsol on the mesh": 6.28}, "core's_part_of_a_in_HSE06_MHz": -1.62, "axial_b_MHz": {"HSE06": 2.02, "DD-PBE0": 2.01, "r²SCAN": 2.02, "PBEsol": 1.93, "PBEsol on the mesh": 2.05}, "principal_values_in_HSE06_MHz": [10.9, 5.0, 4.62], "axis_of_b_in_HSE06": "0.05 0.73 0.68"}, {"nucleus": "²⁹Si", "count": 2, "caution": "Some of these results are doubtful; see the notes after them.", "place_Å": "-0.78 4.90 -0.73", "from_the_nearest_atom_with_the_most_spin_Å": 3.06, "neighbours": "4 C at 1.87 to 1.90 Å", "spin_on_each_atom": {"HSE06": 0.012, "DD-PBE0": 0.012, "r²SCAN": 0.012, "PBEsol": 0.013, "PBEsol on the mesh": 0.019}, "spin_in_its_sphere_in_HSE06": {"s": 0.001, "p": 0.005, "d": 0.004}, "isotropic_a_MHz": {"HSE06": -5.4, "DD-PBE0": -5.56, "r²SCAN": -7.89, "PBEsol": -6.21, "PBEsol on the mesh": -24.4}, "axial_b_MHz": {"HSE06": -2.47, "DD-PBE0": -2.49, "r²SCAN": -2.49, "PBEsol": -2.49, "PBEsol on the mesh": -2.13}, "principal_values_in_HSE06_MHz": [-10.3, -3.13, -2.74], "axis_of_b_in_HSE06": "-0.06 0.96 0.27", "notes_on_the_results": {"caution": ["Between the one k-point and the mesh, PBEsol differs by over a third in this shell's largest hyperfine coupling, so every method is rough there."]}}], "agreement_between_methods": {"about": "Each is against HSE06. The overlap is 1 − Σ|s − s′|/Σ(|s| + |s′|) over all atoms, and is 1 where their spins are the same. The counts and the mean are over the shells above that have a principal value of 5 MHz or more in HSE06, and the mean is of the changes' sizes, in the principal value whose axis lies nearest to that of HSE06's largest.", "DD-PBE0": {"overlap_of_the_atoms'_spins": 0.98, "shells_with_the_same_sign_of_a": "7 of 7", "same_strongest_shell": true, "mean_change_in_the_largest_principal_value_percent": 5}, "r²SCAN": {"overlap_of_the_atoms'_spins": 0.99, "shells_with_the_same_sign_of_a": "7 of 7", "same_strongest_shell": true, "mean_change_in_the_largest_principal_value_percent": 11}, "PBEsol": {"overlap_of_the_atoms'_spins": 0.95, "shells_with_the_same_sign_of_a": "7 of 7", "same_strongest_shell": true, "mean_change_in_the_largest_principal_value_percent": 17}}, "host_crystal": {"space_group": "P6_3mc", "primitive_cell_Å": ["3.0779 0.0000 0.0000", "-1.5390 2.6655 0.0000", "0.0000 0.0000 10.0772"], "supercell_matrix": [[0, 4, 0], [2, -1, -1], [-5, -2, 0]], "nearest_image_Å": 12.3}, "run_times": ["a rough start in PBEsol or PBEsol+U, an HSE06 relaxation, and the couplings in HSE06 and then in the three other methods, and in PBEsol on a mesh, in VASP (159 atoms): 2,930 s on 16 vCPUs (AMD EPYC)."]}